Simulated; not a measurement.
{"formula": "La3Fe4CmO12", "space_group": "Pm", "property": "electric field gradients and quadrupole couplings", "method": {"name": "r²SCAN+U (U = 2.5 eV on Fe)", "program": "dft", "known_error": "In our tests on 74 crystals, none a known magnet or with a U, 83 quadrupole couplings lay typically 10% from the measured ones, but small ones can be far off, and in four salts with nearly degenerate d orbitals Fe's Mössbauer splittings were mostly 1.6 to 3 times too large."}, "notes": ["The gradients are for atoms at rest. Vzz is the tensor's principal value of largest size. A coupling is the size of eQVzz/h, for the isotope's tabulated quadrupole moment Q (Stone, IAEA, INDC(NDS)-0833, 2021). A site's number counts its element's sites in the structure's order.", "Spin–orbit coupling is left out, which can move the gradients at and beside Cm. In our tests it moved some heavy elements' by next to nothing, and Bi's in Bi₂Se₃ by over half.", "The remaining notes are on the crystal's structure and ground state.", "Nearly all the compounds of Cm from which the hull is built are copies of like elements' compounds, so a missing competing phase is likelier than usual.", "In our tests on oxides, the gap in r²SCAN with a U missed measured ones by 0.5 eV on average, and was about as often too wide as too narrow.", "With spin–orbit coupling a gap in r²SCAN+U is usually too narrow, so it needn't be nearer the real one than the gap without.", "r²SCAN+U can choose the wrong magnetic order, or give one to a crystal that really has none."], "caution": "Some of these results are doubtful; see the notes after them.", "values": {"sites": {"La1": {"Vzz_1e21_V_per_m2": -12.0, "asymmetry": 0.45, "Vzz_axis": "at 45° to its shortest bond (to O)", "isotope": "139La", "quadrupole_coupling_size_MHz": 60.0, "highest_NQR_line_MHz": 12.6}, "La2": {"Vzz_1e21_V_per_m2": -10.7, "asymmetry": 0.33, "Vzz_axis": "at 46° to its shortest bond (to O)", "isotope": "139La", "quadrupole_coupling_size_MHz": 53.3, "highest_NQR_line_MHz": 11.3}, "La3": {"Vzz_1e21_V_per_m2": -10.9, "asymmetry": 0.33, "Vzz_axis": "at 44° to its shortest bond (to O)", "isotope": "139La", "quadrupole_coupling_size_MHz": 54.2, "highest_NQR_line_MHz": 11.5}, "Fe1": {"Vzz_1e21_V_per_m2": -0.36, "asymmetry": 0.93}, "Fe2": {"Vzz_1e21_V_per_m2": -0.89, "asymmetry": 0.64}, "Cm": {"Vzz_1e21_V_per_m2": null}, "O1": {"Vzz_1e21_V_per_m2": 4.14, "asymmetry": 0.26, "isotope": "17O", "quadrupole_coupling_size_MHz": 2.56, "highest_NQR_line_MHz": 0.759}, "O2": {"Vzz_1e21_V_per_m2": 4.15, "asymmetry": 0.24, "isotope": "17O", "quadrupole_coupling_size_MHz": 2.57, "highest_NQR_line_MHz": 0.763}, "O3": {"Vzz_1e21_V_per_m2": 4.06, "asymmetry": 0.33, "isotope": "17O", "quadrupole_coupling_size_MHz": 2.51, "highest_NQR_line_MHz": 0.738}, "O4": {"Vzz_1e21_V_per_m2": 3.67, "asymmetry": 0.16, "isotope": "17O", "quadrupole_coupling_size_MHz": 2.27, "highest_NQR_line_MHz": 0.679}, "O5": {"Vzz_1e21_V_per_m2": 3.91, "asymmetry": 0.56, "isotope": "17O", "quadrupole_coupling_size_MHz": 2.42, "highest_NQR_line_MHz": 0.689}, "O6": {"Vzz_1e21_V_per_m2": 4.01, "asymmetry": 0.57, "isotope": "17O", "quadrupole_coupling_size_MHz": 2.48, "highest_NQR_line_MHz": 0.704}, "O7": {"Vzz_1e21_V_per_m2": 3.81, "asymmetry": 0.64, "isotope": "17O", "quadrupole_coupling_size_MHz": 2.36, "highest_NQR_line_MHz": 0.663}, "O8": {"Vzz_1e21_V_per_m2": 3.76, "asymmetry": 0.21, "isotope": "17O", "quadrupole_coupling_size_MHz": 2.33, "highest_NQR_line_MHz": 0.692}}}, "structure": {"cell": {"a": 5.525, "b": 7.847, "c": 5.599, "beta": 90.15}, "sites": [["La", "1a", 0, 0, 0], ["La", "1a", 0.4838, 0, 0.4963], ["La", "1b", 0.5005, 0.5, 0.5723], ["Fe", "2c", 0.4914, 0.252, 0.0339], ["Fe", "2c", 0.9937, 0.2514, 0.5367], ["Cm", "1b", 0.9804, 0.5, 0.0827], ["O", "1a", 0.5691, 0, 0.0494], ["O", "1a", 0.915, 0, 0.554], ["O", "1b", 0.0704, 0.5, 0.5075], ["O", "1b", 0.4001, 0.5, 0.0167], ["O", "2c", 0.2064, 0.2087, 0.2474], ["O", "2c", 0.283, 0.2091, 0.7444], ["O", "2c", 0.7088, 0.2936, 0.3189], ["O", "2c", 0.7841, 0.2977, 0.8262]], "relaxed_in": "r²SCAN+U (U = 2.5 eV on Fe)", "starting_structure": "a guess, made by putting other elements into another crystal's structure, with its cell estimated from like compounds, by learned potentials and a fit to DFT's volumes"}, "ground_state": {"method": "r²SCAN+U", "program": "dft", "energy_above_hull_meV_per_atom": 3, "magnetic_order": "ferrimagnetic", "kind_of_order_is_decided_in_this_method": false}, "notes_on_the_results": {"notes": ["In 10²¹ V/m², Vzz comes out as −29.7 (asymmetry 0.09) at Cm. That isn't given as a value, since the f shell may be partly filled, and this calculation can't be relied on for which of its orbitals are filled.", "The gradients are those of the magnetic state, whose order, uneven filling of the orbitals or slight distortion can give a site a gradient or an asymmetry that the structure's symmetry forbids. Where it makes a site's atoms differ, the largest is given. Vzz runs from −0.89 to −0.84 at Fe2. An NQR line leaves out the hyperfine field of that order, which would split it.", "Where the asymmetry is near 1, Vzz's sign and axis say little.", "The remaining notes are on the crystal's structure and ground state.", "The magnetic order is undecided, since most of the net moment is that of Cm spins, alone or in chains or layers, on which the other spins' couplings largely cancel, and no order was obtained that differs only in that these alternate."]}, "run_times": {"this_property": ["r²SCAN+U single point with electric field gradients (20 atoms, 150 k-points, spin-polarised): 2.5 min on 16 vCPUs (Intel Xeon)."]}}